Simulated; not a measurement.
{"material": "amorphous Mg₀.₉La₀.₁O₀.₆₄N₀.₂₇ on Si", "family": "amorphous insulators on silicon, germanium and other cubic channels", "design": {"channel": "Si", "host": "Mg", "guest": "La", "share": 0.1, "nitrogen": 0.3}, "what": "one cell of amorphous Mg₀.₉La₀.₁O₀.₆₄N₀.₂₇", "formula": "La7Mg62N19O44", "method": "Quenched from the melt with the learned potential PET-MAD, which also gave the vibrations, and relaxed with its cell in r²SCAN (our DFT code). The gap with vibrations is from one snapshot, so its difference from the gap at rest is noisy. A gap is at Γ. It passes over one filled level for every 20 anions, and up to as many empty ones that are spread over fewer than ten atoms. The optical permittivity is from r²SCAN in VASP.", "check_against_measurements": {"summary": "This method failed its check, against internal photoemission from one group on 12 channels and photoemission from seven groups on silicon. Between channels, a change in the insulator's conduction edge over the channel's valence edge was 0.68 eV off (root mean square), where 0.5 was allowed and predicting no change gives 0.70. A change of insulator was 0.69 eV off for electrons, against 0.64, and 0.87 for holes, against 0.92. Without silica, both were about twice as far off as predicting no change. Against internal photoemission, the conduction edges of insulators other than silica lay 0.5 eV too low on silicon, on average, and 0.5 eV too high on germanium. Barriers for holes were 0.7 eV too high on average, and Al₂O₃'s and HfO₂'s on silicon 0.9 to 2.3 eV too high. Nine of the alloy channels weren't compared, SiGe among them. The channel's gap, which the barrier for electrons subtracts, is unchecked, as are the density, the permittivity and the bonds.", "properties": {}}, "caveats": ["By our own rule, a cell is partly crystallised if its cations' strongest Bragg peak is over half a perfect crystal's. Glassy ones have 0.15 to 0.4 of it, and some lie between.", "The hybrid's gaps of these glasses can miss those of real films by about 2 eV either way. Silica's is 9.9 eV against a measured 8.9 (Afanas'ev and Stesmans, 2000)."], "quench_ps": 14.1, "partly_crystallised": false, "density_g_cm3": 3.309, "optical_permittivity_zz": 3.887, "gap_ev": {"r2scan": 1.83, "hse06": 2.54, "dielectric_dependent_pbe0": 3.304, "dielectric_dependent_pbe0_with_vibrations": 3.299}, "cations": {"La": {"anions_around": 5.714, "median_bond_angstrom": 2.482}, "Mg": {"anions_around": 4.21, "median_bond_angstrom": 2.063}}, "largest_force_left_ev_angstrom": 0.025, "structure_from_learned_potential": {"lattice_angstrom": [[12.047, 0.0, 0.0], [0.0, 12.047, 0.0], [0.0, 0.0, 12.047]], "sites_fractional": [["Mg", 0.5944, 0.0417, 0.9985], ["Mg", 0.1795, 0.1332, 0.1843], ["Mg", 0.0145, 0.8003, 0.8012], ["Mg", 0.0431, 0.7017, 0.0429], ["O", 0.9821, 0.1214, 0.7627], ["N", 0.29, 0.2065, 0.2929], ["N", 0.6384, 0.4084, 0.2535], ["O", 0.9678, 0.5794, 0.5162], ["Mg", 0.7797, 0.4031, 0.7883], ["O", 0.5514, 0.2603, 0.4718], ["Mg", 0.817, 0.8415, 0.6534], ["O", 0.6222, 0.8807, 0.0092], ["O", 0.7698, 0.5297, 0.885], ["Mg", 0.5735, 0.0994, 0.4564], ["N", 0.5981, 0.3459, 0.0145], ["N", 0.111, 0.2864, 0.1306], ["Mg", 0.9734, 0.7492, 0.5006], ["Mg", 0.3866, 0.0748, 0.2563], ["La", 0.2294, 0.9029, 0.9878], ["O", 0.9426, 0.0787, 0.0229], ["O", 0.4938, 0.6161, 0.3653], ["Mg", 0.347, 0.6594, 0.9449], ["Mg", 0.9807, 0.0919, 0.6049], ["O", 0.6475, 0.0745, 0.6081], ["Mg", 0.8273, 0.6681, 0.8271], ["Mg", 0.694, 0.4561, 0.095], ["N", 0.1433, 0.0506, 0.538], ["O", 0.6671, 0.731, 0.8432], ["Mg", 0.4374, 0.5281, 0.7811], ["Mg", 0.9422, 0.9594, 0.1328], ["La", 0.9908, 0.3706, 0.5155], ["Mg", 0.1432, 0.5827, 0.8932], ["O", 0.9454, 0.4136, 0.3349], ["Mg", 0.6869, 0.7916, 0.1241], ["Mg", 0.8047, 0.5533, 0.5585], ["O", 0.8724, 0.683, 0.3489], ["Mg", 0.3771, 0.2632, 0.424], ["Mg", 0.442, 0.3198, 0.6155], ["N", 0.3968, 0.4309, 0.4828], ["Mg", 0.9256, 0.4806, 0.9485], ["Mg", 0.032, 0.9701, 0.4187], ["O", 0.81, 0.6771, 0.6634], ["Mg", 0.2187, 0.6163, 0.1715], ["Mg", 0.1549, 0.166, 0.3956], ["Mg", 0.1452, 0.0834, 0.8163], ["O", 0.6654, 0.8274, 0.5773], ["O", 0.3614, 0.1825, 0.5718], ["Mg", 0.6375, 0.1089, 0.7744], ["O", 0.8541, 0.4185, 0.6435], ["Mg", 0.1677, 0.8875, 0.2393], ["Mg", 0.0108, 0.565, 0.3541], ["O", 0.865, 0.8762, 0.8095], ["O", 0.1237, 0.9183, 0.7989], ["Mg", 0.5733, 0.4085, 0.405], ["O", 0.2644, 0.7549, 0.2569], ["Mg", 0.034, 0.5946, 0.6663], ["Mg", 0.5476, 0.3042, 0.8574], ["Mg", 0.2271, 0.4155, 0.7663], ["Mg", 0.8992, 0.0347, 0.8711], ["Mg", 0.6003, 0.0049, 0.2533], ["O", 0.0788, 0.7517, 0.6419], ["Mg", 0.3373, 0.0251, 0.5275], ["O", 0.3327, 0.2958, 0.0132], ["O", 0.3154, 0.7555, 0.4992], ["O", 0.0627, 0.8495, 0.1175], ["Mg", 0.8079, 0.3644, 0.2542], ["N", 0.9174, 0.9228, 0.5446], ["Mg", 0.5418, 0.5535, 0.2213], ["O", 0.3754, 0.8108, 0.8854], ["Mg", 0.7831, 0.0351, 0.5241], ["Mg", 0.2303, 0.4506, 0.5128], ["O", 0.8274, 0.2125, 0.2005], ["N", 0.4521, 0.9976, 0.3954], ["Mg", 0.3519, 0.5218, 0.343], ["O", 0.8923, 0.3328, 0.8796], ["La", 0.715, 0.2854, 0.5805], ["O", 0.1859, 0.552, 0.3872], ["Mg", 0.1001, 0.9131, 0.6319], ["N", 0.0302, 0.0672, 0.2761], ["N", 0.5218, 0.1065, 0.1419], ["N", 0.3612, 0.498, 0.1744], ["N", 0.9911, 0.6537, 0.8785], ["O", 0.2813, 0.5879, 0.8063], ["O", 0.1339, 0.4713, 0.6424], ["Mg", 0.3983, 0.1434, 0.0245], ["Mg", 0.2094, 0.2014, 0.6178], ["O", 0.1019, 0.4304, 0.8962], ["Mg", 0.975, 0.764, 0.2455], ["N", 0.0307, 0.6076, 0.1849], ["Mg", 0.3375, 0.2254, 0.8382], ["Mg", 0.171, 0.3095, 0.9778], ["Mg", 0.0199, 0.2831, 0.8033], ["O", 0.6532, 0.4937, 0.527], ["N", 0.2897, 0.0644, 0.9109], ["O", 0.6019, 0.8382, 0.2531], ["La", 0.7414, 0.8292, 0.38], ["O", 0.161, 0.2963, 0.4927], ["O", 0.574, 0.9396, 0.7932], ["O", 0.072, 0.8151, 0.3747], ["O", 0.4818, 0.5748, 0.935], ["O", 0.2666, 0.9943, 0.1646], ["Mg", 0.6409, 0.6999, 0.6804], ["Mg", 0.6393, 0.6026, 0.9439], ["La", 0.4302, 0.8057, 0.3456], ["O", 0.5006, 0.138, 0.8782], ["Mg", 0.7173, 0.8965, 0.875], ["O", 0.2053, 0.6758, 0.0152], ["La", 0.7806, 0.2418, 0.996], ["Mg", 0.1981, 0.7125, 0.4015], ["Mg", 0.5733, 0.2708, 0.1682], ["N", 0.4088, 0.3668, 0.7732], ["N", 0.8588, 0.4394, 0.1049], ["N", 0.1806, 0.2464, 0.7793], ["Mg", 0.4989, 0.5668, 0.525], ["Mg", 0.276, 0.3383, 0.1806], ["Mg", 0.5328, 0.8116, 0.8926], ["N", 0.7191, 0.0276, 0.3719], ["Mg", 0.9787, 0.1847, 0.1467], ["N", 0.6774, 0.2749, 0.7583], ["Mg", 0.855, 0.1209, 0.3301], ["Mg", 0.016, 0.4248, 0.1716], ["Mg", 0.8492, 0.5939, 0.1822], ["O", 0.3914, 0.9365, 0.6569], ["La", 0.3144, 0.7538, 0.6831], ["Mg", 0.4373, 0.4303, 0.0267], ["O", 0.6718, 0.6236, 0.1123], ["O", 0.8378, 0.8364, 0.1784], ["Mg", 0.4143, 0.9994, 0.8105], ["Mg", 0.5566, 0.9348, 0.6299], ["O", 0.8805, 0.1771, 0.5069], ["O", 0.488, 0.6431, 0.6702], ["O", 0.7364, 0.0626, 0.9034]]}, "structure_after_r2scan": {"lattice_angstrom": [[12.198, -0.258, 0.238], [-0.258, 11.886, -0.125], [0.238, -0.125, 11.949]], "sites_fractional": [["Mg", 0.5929, 0.0254, 0.9972], ["Mg", 0.1759, 0.1292, 0.1898], ["Mg", 0.0153, 0.8, 0.8033], ["Mg", 0.0406, 0.6918, 0.0503], ["O", 0.9891, 0.1244, 0.7679], ["N", 0.2931, 0.2111, 0.2935], ["N", 0.6377, 0.4139, 0.257], ["O", 0.0006, 0.5783, 0.502], ["Mg", 0.7861, 0.4121, 0.7755], ["O", 0.5509, 0.2738, 0.4787], ["Mg", 0.817, 0.8401, 0.6534], ["O", 0.6214, 0.862, 0.0007], ["O", 0.7705, 0.5343, 0.8805], ["Mg", 0.5713, 0.1028, 0.4612], ["N", 0.5951, 0.3617, 0.0112], ["N", 0.1161, 0.2799, 0.1315], ["Mg", 0.9693, 0.7456, 0.5095], ["Mg", 0.3847, 0.0756, 0.2553], ["La", 0.2204, 0.9056, 0.9915], ["O", 0.9752, 0.0551, 0.0156], ["O", 0.4956, 0.6199, 0.3586], ["Mg", 0.3411, 0.6639, 0.9476], ["Mg", 0.9774, 0.0914, 0.6094], ["O", 0.6412, 0.0739, 0.6098], ["Mg", 0.8303, 0.6721, 0.8127], ["Mg", 0.6986, 0.4693, 0.0969], ["N", 0.1458, 0.0521, 0.5381], ["O", 0.6731, 0.7227, 0.8137], ["Mg", 0.4405, 0.5413, 0.7777], ["Mg", 0.9513, 0.9499, 0.1407], ["La", 0.9821, 0.3641, 0.5143], ["Mg", 0.1375, 0.5775, 0.8904], ["O", 0.8996, 0.4281, 0.353], ["Mg", 0.6874, 0.787, 0.1213], ["Mg", 0.8205, 0.5642, 0.514], ["O", 0.8577, 0.6754, 0.3708], ["Mg", 0.3838, 0.2697, 0.4231], ["Mg", 0.444, 0.3309, 0.6124], ["N", 0.3921, 0.4395, 0.4875], ["Mg", 0.9145, 0.4926, 0.944], ["Mg", 0.0309, 0.9689, 0.4211], ["O", 0.8536, 0.6817, 0.6424], ["Mg", 0.2196, 0.6116, 0.1735], ["Mg", 0.1625, 0.1671, 0.4034], ["Mg", 0.1405, 0.0869, 0.8353], ["O", 0.6719, 0.8243, 0.5768], ["O", 0.3562, 0.1921, 0.5749], ["Mg", 0.637, 0.1067, 0.7769], ["O", 0.8461, 0.4345, 0.6246], ["Mg", 0.1674, 0.8733, 0.2469], ["Mg", 0.0396, 0.5367, 0.3475], ["O", 0.8663, 0.8691, 0.8111], ["O", 0.1246, 0.9211, 0.8017], ["Mg", 0.5756, 0.4423, 0.4162], ["O", 0.2624, 0.7477, 0.2668], ["Mg", 0.0269, 0.5958, 0.663], ["Mg", 0.551, 0.3104, 0.8533], ["Mg", 0.2457, 0.4182, 0.7607], ["Mg", 0.9016, 0.0293, 0.8746], ["Mg", 0.6006, 0.0124, 0.2544], ["O", 0.0911, 0.7554, 0.6399], ["Mg", 0.3389, 0.0316, 0.5324], ["O", 0.3396, 0.2973, 0.0119], ["O", 0.3275, 0.7165, 0.5024], ["O", 0.0619, 0.8373, 0.1295], ["Mg", 0.7961, 0.3449, 0.248], ["N", 0.9168, 0.9304, 0.5495], ["Mg", 0.537, 0.5557, 0.2109], ["O", 0.3714, 0.8175, 0.8838], ["Mg", 0.7799, 0.0335, 0.5272], ["Mg", 0.2249, 0.4509, 0.5175], ["O", 0.829, 0.1967, 0.1876], ["N", 0.4486, 0.0028, 0.3939], ["Mg", 0.3532, 0.519, 0.3387], ["O", 0.8926, 0.344, 0.8643], ["La", 0.712, 0.2846, 0.5788], ["O", 0.1949, 0.5363, 0.3793], ["Mg", 0.0999, 0.9201, 0.6354], ["N", 0.0236, 0.0642, 0.2782], ["N", 0.5225, 0.1071, 0.138], ["N", 0.3634, 0.5019, 0.1677], ["N", 0.9908, 0.6513, 0.8776], ["O", 0.2815, 0.583, 0.8103], ["O", 0.1304, 0.4719, 0.6607], ["Mg", 0.4043, 0.1466, 0.0218], ["Mg", 0.2049, 0.2026, 0.6262], ["O", 0.0868, 0.4335, 0.9463], ["Mg", 0.9687, 0.7519, 0.2581], ["N", 0.0324, 0.5957, 0.1927], ["Mg", 0.3444, 0.2242, 0.8369], ["Mg", 0.1816, 0.3052, 0.9761], ["Mg", 0.0272, 0.2902, 0.8122], ["O", 0.6519, 0.5418, 0.5348], ["N", 0.289, 0.0665, 0.9152], ["O", 0.5982, 0.8437, 0.2479], ["La", 0.732, 0.8251, 0.3762], ["O", 0.1533, 0.2967, 0.5045], ["O", 0.572, 0.9364, 0.7974], ["O", 0.0719, 0.8105, 0.3816], ["O", 0.4826, 0.6018, 0.9251], ["O", 0.2625, 0.9888, 0.1732], ["Mg", 0.6434, 0.6724, 0.649], ["Mg", 0.6396, 0.6037, 0.9368], ["La", 0.4273, 0.8077, 0.3388], ["O", 0.5017, 0.1401, 0.8762], ["Mg", 0.7137, 0.8886, 0.8666], ["O", 0.2004, 0.6735, 0.0182], ["La", 0.768, 0.2548, 0.9823], ["Mg", 0.193, 0.701, 0.4166], ["Mg", 0.5615, 0.2823, 0.1653], ["N", 0.4183, 0.3745, 0.7747], ["N", 0.8565, 0.4323, 0.1022], ["N", 0.1866, 0.2551, 0.7963], ["Mg", 0.4554, 0.6017, 0.5215], ["Mg", 0.2771, 0.3386, 0.1781], ["Mg", 0.5295, 0.7865, 0.874], ["N", 0.715, 0.0327, 0.3761], ["Mg", 0.9809, 0.1774, 0.1346], ["N", 0.6849, 0.2752, 0.761], ["Mg", 0.8571, 0.1115, 0.3214], ["Mg", 0.0286, 0.4245, 0.1144], ["Mg", 0.8654, 0.5513, 0.2359], ["O", 0.3914, 0.9364, 0.6558], ["La", 0.3008, 0.7581, 0.6897], ["Mg", 0.438, 0.4383, 0.0182], ["O", 0.6518, 0.6249, 0.1021], ["O", 0.8373, 0.8316, 0.1911], ["Mg", 0.4131, 0.9897, 0.8177], ["Mg", 0.5573, 0.9242, 0.6348], ["O", 0.8793, 0.1807, 0.5209], ["O", 0.4788, 0.6641, 0.6739], ["O", 0.739, 0.0592, 0.9036]]}, "run_times": ["r²SCAN and HSE06 on the channel's crystal in our DFT code (8 atoms): 26 s on 16 vCPUs (Intel Xeon).", "melt, quench and vibrations of the glass with PET-MAD, 6 runs (132 atoms): 1,288 to 1,425 s each on 4 vCPUs (Intel Xeon).", "r²SCAN relaxation of the glass in our DFT code, 6 runs (132 atoms): 103 to 543 s each on 16 vCPUs (AMD EPYC).", "levels of the glass in our DFT code, once with HSE06 and twice with dielectric-dependent PBE0, 6 runs (132 atoms): 415 to 891 s each on 16 vCPUs (AMD EPYC, Intel Xeon).", "melt and quench of the insulator on the channel with PET-MAD, 10 runs (253 atoms): 790 to 1,354 s each on 16 vCPUs (AMD EPYC, Intel Xeon).", "r²SCAN relaxation of the stack in our DFT code, 10 runs (253 atoms): 148 to 351 s each on 16 vCPUs (AMD EPYC)."]}